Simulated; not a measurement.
{"formula": "Ti3Ir2Pd", "space_group": "P4/mmm", "property": "Bader charges", "method": {"name": "r²SCAN, with Bader's analysis of the density", "program": "our DFT code", "known_error": "In our tests on over 100 crystals, our DFT code's and VASP's mean charges of an element differed by 0.01 e in the median, and by about 0.3 e at most, in perchlorates, where our DFT code's match a calculation with all the electrons."}, "notes": ["Sites are numbered by element in the order of the structure's list, and are given only where an element's atoms differ by 0.05 e or more.", "A Bader charge is not an oxidation state: in a salt it's usually smaller, and in an alloy it also counts how the atoms share the space.", "Our own script averages the atoms' charges, and gives any maximum of the density on a bond between two like atoms of a non-metal or metalloid to those atoms.", "Electrons between the atoms, as in an electride, count as an atom's unless the density has a maximum there.", "The values leave out spin–orbit coupling.", "The remaining notes are on the crystal's structure and ground state.", "r²SCAN can give a metal moments that are too large, or that the real one lacks, and can choose the wrong order."], "values": {"mean_charges_e": {"Ti": 1.45, "Ir": -1.58, "Pd": -1.18}, "charges_of_unlike_sites_e": {"Ti1": 1.54, "Ti2": 1.4}, "mean_basin_volumes_Å3": {"Ti": 9.6, "Ir": 20.8, "Pd": 20.5}}, "structure": {"cell": {"a": 2.912, "c": 10.711}, "sites": [["Ti", "1a", 0, 0, 0], ["Ti", "2g", 0, 0, 0.323], ["Ir", "2h", 0.5, 0.5, 0.1575], ["Pd", "1d", 0.5, 0.5, 0.5]], "relaxed_in": "r²SCAN", "starting_structure": "a calculated one from the Alexandria database"}, "ground_state": {"method": "r²SCAN", "program": "our DFT code", "energy_above_hull_meV_per_atom": 19, "magnetic_order": "ferromagnetic"}, "run_times": {"this_property": ["Our DFT code, r²SCAN single point with Bader charges (6 atoms, 1,152 k-points, spin-polarised): 57 s on 4 vCPUs (AMD EPYC)."]}}